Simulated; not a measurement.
{"formula": "Ni6AlGe", "space_group": "P4/mmm", "property": "Bader charges", "method": {"name": "r²SCAN, with Bader's analysis of the density", "program": "our DFT code", "known_error": "In our tests on over 100 crystals, our DFT code's and VASP's mean charges of an element differed by 0.01 e in the median, and by about 0.3 e at most, in perchlorates, where our DFT code's match a calculation with all the electrons."}, "notes": ["Sites are numbered by element in the order of the structure's list, and are given only where an element's atoms differ by 0.05 e or more.", "A Bader charge is not an oxidation state: in a salt it's usually smaller, and in an alloy it also counts how the atoms share the space.", "Our own script averages the atoms' charges, and gives any maximum of the density on a bond between two like atoms of a non-metal or metalloid to those atoms.", "Electrons between the atoms, as in an electride, count as an atom's unless the density has a maximum there."], "caution": "The crystal's structure or ground state is in some doubt; see the notes after the results.", "values": {"mean_charges_e": {"Ni": -0.36, "Al": 2.02, "Ge": 0.16}, "charges_of_unlike_sites_e": {"Ni1": -0.03, "Ni2": -0.48, "Ni3": -0.41}, "mean_basin_volumes_Å3": {"Ni": 11.8, "Al": 5.1, "Ge": 12.4}}, "structure": {"cell": {"a": 3.636, "c": 6.666}, "sites": [["Ni", "1a", 0, 0, 0], ["Ni", "1d", 0.5, 0.5, 0.5], ["Ni", "4i", 0, 0.5, 0.2481], ["Al", "1b", 0, 0, 0.5], ["Ge", "1c", 0.5, 0.5, 0]], "relaxed_in": "r²SCAN", "starting_structure": "a calculated one from the Open Quantum Materials Database"}, "ground_state": {"method": "r²SCAN", "program": "our DFT code", "energy_above_hull_meV_per_atom": 41, "magnetic_order": "none"}, "notes_on_the_results": {"notes": ["The remaining notes are on the crystal's structure and ground state.", "The crystal's relaxation moved far from the starting structure.", "The crystal lies 41 meV per atom above another structure of this formula, one from the Materials Project in space group P4/mmm too but with its atoms arranged differently."]}, "run_times": {"this_property": ["Our DFT code, r²SCAN single point with Bader charges (8 atoms, 968 k-points): 37 s on 4 vCPUs (Intel Xeon)."]}}